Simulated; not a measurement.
{"formula": "Ga4Bi3As", "space_group": "R3m", "property": "band gap", "method": {"name": "HSE06, without phonons or spin–orbit coupling, but for the values that name the coupling", "program": "dft", "known_error": "In our tests HSE06 closed several narrow gaps, of up to 0.3 eV, and an optical one of 0.75 eV. A zero can also be false where the real crystal has a lower symmetry."}, "caution": "The crystal's structure or ground state is in some doubt; see the notes after the results.", "values": {"band_gap_eV": 0.0, "band_gap_with_spin_orbit_eV": 0.0}, "structure": {"cell": {"a": 4.352, "c": 42.706}, "sites": [["Ga", "3a", 0, 0, 0], ["Ga", "3a", 0, 0, 0.2465], ["Ga", "3a", 0, 0, 0.4932], ["Ga", "3a", 0, 0, 0.7399], ["Bi", "3a", 0, 0, 0.1827], ["Bi", "3a", 0, 0, 0.4296], ["Bi", "3a", 0, 0, 0.9358], ["As", "3a", 0, 0, 0.6825]], "relaxed_in": "r²SCAN+rVV10", "starting_structure": "a calculated one from the Alexandria database"}, "ground_state": {"method": "r²SCAN+rVV10", "program": "dft", "energy_above_hull_meV_per_atom": 57, "band_gap_eV": 0.0, "band_gap_with_spin_orbit_eV": 0.0, "magnetic_order": "none"}, "notes_on_the_results": {"notes": ["The valence and conduction bands overlap, by at least 0.13 eV.", "When HSE06 is made self-consistent with spin–orbit coupling, any gap is still under 0.05 eV.", "The remaining notes are on the crystal's structure and ground state.", "The ground state's bands, in r²SCAN+rVV10, touch or overlap only slightly, and that functional can close a real gap."]}, "run_times": {"this_property": ["HSE06 single point with band energies (8 atoms, 100 k-points, bands at 7 k-points): 56 s on 16 vCPUs (AMD EPYC).", "HSE06+SOC single point with band energies (8 atoms, 100 k-points, bands at 1 k-point): 2.7 min on 32 vCPUs (AMD EPYC).", "Together these used 1.7 vCPU-hours."]}}